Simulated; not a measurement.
{"formula": "NaTlO2", "space_group": "R-3m", "property": "lattice thermal conductivity", "of": {"temperature_K": 600}, "method": {"name": "the phonons' Boltzmann equation with three-phonon, four-phonon and isotope scattering, and wave-like tunnelling between branches, on forces from r²SCAN", "program": "The DFT code, phono3py 4.13 and FourPhonon 1.3, with our own scripts for the force constants", "known_error": "In our tests near 300 K, some in PBEsol, crystals that were too anharmonic for this method or had imaginary modes came out at 0.3 to 4 times the measured value."}, "notes": ["Wavevectors q are in the reciprocal axes of the conventional cell.", "The vibrations are calculated without spin–orbit coupling, which can shift them with such heavy atoms."], "caution": "Some of these results are doubtful; see the notes after them.", "structure": {"cell": {"a": 3.366, "c": 16.42}, "sites": [["Na", "3a", 0, 0, 0], ["Tl", "3b", 0, 0, 0.5], ["O", "6c", 0, 0, 0.242]], "relaxed_in": "r²SCAN", "starting_structure": "a calculated one from the Materials Project"}, "values": {"conductivity_W_per_m_K": null}, "ground_state": {"method": "r²SCAN", "program": "dft", "energy_above_hull_meV_per_atom": 0, "magnetic_order": "none"}, "notes_on_the_results": {"notes": ["The conductivity isn't settled, since in displacements as large as thermal motion's at 600 K the cubic forces are 32.0% of the harmonic ones, and we trust force constants of the lattice at rest only up to 30%. The fitted force constants give no imaginary phonon.", "Its phonons' widths are on average 10.3% of their frequencies, where we trust this perturbation theory only up to 8%. The solution itself came to 2.69 W/(m K), as a mean over directions. That and the figures below may be far off, and count as no values. In our tests, crystals that were too anharmonic mostly came out at 0.4 to 0.9 times their measured conductivities, but CuI at 4 times. The force constants were fitted to the forces in 108 randomly displaced supercells, with Born charges found by perturbation theory with r²SCAN.", "By direction, the solution came to 3.14 W/(m K) in the plane of a and b, and 1.79 along c.", "The heat capacity is 2.98 MJ/(m³ K). In displacements as large as classical thermal motion's, the cubic forces are 32% of the harmonic ones. The strongest bonds set that figure, which says little of a loosely held atom. Over all the modes, most of which carry little heat, the phonons' widths are on average 10.3% of their frequencies. Four-phonon collisions make 16% of the scattering of those that carry the heat.", "Half of the heat is carried by phonons below 61 cm⁻¹, and nine tenths below 203, in a spectrum that reaches 468. Half is carried by free paths of over 8.0 nm, in modes that hold 1.5% of the heat capacity. Half is carried by phonons that are faster than 2.4 km/s, and half by those that live longer than 2.8 ps. These medians follow whichever modes still carry the heat, so more scattering can raise them.", "By frequency, in steps of 50 cm⁻¹ from zero, the shares of the heat are 40, 31, 15, 4, 2 and 4%, with 4% above 300. By branch, counted from the lowest at each wavevector, the first 6 carry 13, 36, 37, 2, 3 and 0%, and the other 6 together 10%.", "These are the 8 modes with the largest shares of the heat on this mesh of 3,249 wavevectors, each with its number of equivalent wavevectors, its frequency, speed and lifetime, and their joint share: branch 3 at q = (0, 0, 1/3), ×2, 26 cm⁻¹, 3.7 km/s, 85 ps, 5.2%; branch 3 at q = (1/19, 0, 0), ×6, 29 cm⁻¹, 4.7 km/s, 19 ps, 4.5%; branch 2 at q = (0, 1/19, 1/3), ×6, 22 cm⁻¹, 2.5 km/s, 42 ps, 2.6%; branch 1 at q = (1/19, 0, 1/3), ×6, 22 cm⁻¹, 2.5 km/s, 40 ps, 2.4%; branch 2 at q = (1/19, 0, 0), ×6, 15 cm⁻¹, 2.5 km/s, 35 ps, 2.3%; branch 2 at q = (1/19, 0, 1/3), ×6, 22 cm⁻¹, 2.4 km/s, 36 ps, 2.2%; branch 3 at q = (0, 1/19, 1/3), ×6, 37 cm⁻¹, 4.1 km/s, 12 ps, 2.0%; branch 2 at q = (1/19, 1/19, 2/3), ×12, 41 cm⁻¹, 2.3 km/s, 23 ps, 1.7%. The modes nearest Γ also stand for the longer waves that the mesh misses, so their shares, and those of the lowest frequencies, depend on the mesh. The four-phonon rates are sampled at random, so the lifetime and share of a mode that is scattered mostly that way can be far off.", "It would be 20% higher without four-phonon scattering, the same with one isotope of each element, and 2% lower by relaxation times, which treat every collision as resisting the flow. Tunnelling between modes gives 13% of it, or 0.34 W/(m K), which is left out of the shares of the heat above. Our own correction for the longest sound waves, which phono3py's mesh samples poorly, gives 9% of the conductivity. In grains of 100 nm, whose walls scatter every phonon, it is 2.23 W/(m K), or 83% as much. Of the heat in those grains, tunnelling aside, half is carried below 77 cm⁻¹ and nine tenths below 248, and the lowest three branches carry 82%. With the bulk crystal's tunnelling, the conductivity within such a grain is 2.74 W/(m K) along a, 2.74 along b and 1.19 along c. Tunnelling isn't calculated again for the mean values without four-phonon scattering, with one isotope of each element and in grains, but is held at 0.34 W/(m K).", "By the fitted force constants, the lowest optical mode at Γ is 138 cm⁻¹, moving the atoms mostly perpendicular to c, with 86% of its kinetic energy on Na and 13% on Tl; and the lowest mode of the waves that double the cell, at q = (0, 0, 3/2), is 46 cm⁻¹, moving the atoms mostly perpendicular to c, with 91% of its kinetic energy on Tl.", "At 600 K its phonons are strongly damped. Heat then also shifts their frequencies, which is left out, and can change the value by a third or more.", "A separate calculation of its harmonic spectrum, by frozen waves, found no imaginary mode at its own wavevectors.", "The remaining notes are on the crystal's structure and ground state.", "At its size, the gap in r²SCAN is typically 20 to 40% too narrow, by our tests, and can be under half the real one."]}, "run_times": {"this_property": ["Drawing of randomly displaced supercells: 1 s on 4 vCPUs (AMD EPYC).", "r²SCAN single point, 108 runs: from 7 s (16 atoms, 3×3×3 k-mesh) to 25 s (32 atoms, 18 k-points) on 4 vCPUs (AMD EPYC), summing to 24 min.", "r²SCAN single point, 4 runs (32 atoms): from 12 s (32 k-points) to 24 s (36 k-points) on 16 vCPUs, summing to 64 s.", "r²SCAN DFPT permittivity and Born charges with their ground state (4 atoms, 500 k-points, further k-points of its own for the field's response): 37 s on 4 vCPUs (AMD EPYC).", "phono3py and FourPhonon, phonon Boltzmann transport with three-phonon scattering and randomly sampled four-phonon processes, after a fit of force constants to given forces (4 atoms, 3,249 three-phonon q-points): 2.3 min on 16 vCPUs (Intel Xeon).", "Together these used 2.5 vCPU-hours."]}}